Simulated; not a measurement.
{"formula": "Y3Ir7Zn2", "space_group": "R-3m", "property": "Bader charges", "method": {"name": "r²SCAN, with Bader's analysis of the density", "program": "our DFT code", "known_error": "In our tests on over 100 crystals, our DFT code's and VASP's mean charges of an element differed by 0.01 e in the median, and by about 0.3 e at most, in perchlorates, where our DFT code's match a calculation with all the electrons."}, "notes": ["Sites are numbered by element in the order of the structure's list, and are given only where an element's atoms differ by 0.05 e or more.", "A Bader charge is not an oxidation state: in a salt it's usually smaller, and in an alloy it also counts how the atoms share the space.", "Our own script averages the atoms' charges, and gives any maximum of the density on a bond between two like atoms of a non-metal or metalloid to those atoms.", "Electrons between the atoms, as in an electride, count as an atom's unless the density has a maximum there.", "The values leave out spin–orbit coupling."], "structure": {"cell": {"a": 5.377, "c": 24.844}, "sites": [["Y", "3a", 0, 0, 0], ["Y", "6c", 0, 0, 0.141], ["Ir", "3b", 0, 0, 0.5], ["Ir", "18h", 0.1632, 0.8368, 0.2503], ["Zn", "6c", 0, 0, 0.3353]], "relaxed_in": "r²SCAN", "starting_structure": "a calculated one from the Alexandria database"}, "values": {"mean_charges_e": {"Y": 1.79, "Ir": -0.85, "Zn": 0.29}, "charges_of_unlike_sites_e": {"Y1": 1.84, "Y2": 1.76, "Ir1": -0.64, "Ir2": -0.88}, "mean_basin_volumes_Å3": {"Y": 14.3, "Ir": 20.0, "Zn": 12.1}}, "ground_state": {"method": "r²SCAN", "program": "our DFT code", "energy_above_hull_meV_per_atom": 6, "magnetic_order": "none"}, "run_times": {"this_property": ["Our DFT code, r²SCAN single point with Bader charges (12 atoms, 500 k-points): 37 s on 4 vCPUs (AMD EPYC)."]}}